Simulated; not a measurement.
{"material": "amorphous Mg₀.₇Ba₀.₃O₁ on GaN", "family": "amorphous insulators on GaN and silicon carbide", "design": {"channel": "GaN", "host": "Mg", "guest": "Ba", "share": 0.3, "nitrogen": 0}, "what": "one periodic stack of amorphous Mg₀.₇Ba₀.₃O₁ and GaN(0001), with two interfaces", "formula": "Ba18Ga120Mg42H18N120O69", "method": "Quenched from the melt with the learned potential PET-MAD, and partly relaxed in r²SCAN with the channel's inner planes held. The barriers use this stack's line-up, HSE06 edges for the channel, and dielectric-dependent PBE0 edges for the vibrating glass. The channel is two mirrored halves, whose backs are capped with hydrogen and face each other across a gap.", "check_against_measurements": {"summary": "Barriers for holes were compared with 18 photoemission values from three groups, mostly of simple oxides on GaN. A change of insulator within one group's values was 0.63 eV off, against 1.03 eV for predicting no change, but among the metal oxides alone it was hardly better than predicting no change. Barriers for electrons failed the same check (1.6 eV off, no better than no change), and oxynitrides, the interface's own dipole and the other properties are unchecked.", "properties": {"barrier for holes": {"bar": "missed, with an error in a change of 0.63 eV, where 0.5 was allowed and predicting no change gives 1.03", "least_change_taken_as_resolved": "0.65 eV"}}, "failed": {"barrier for electrons": "an error in a change of 1.63 eV, against a bar of 0.50 and 1.60 for predicting no change"}}, "known_limit": "Against 12 measured cases on GaN and SiC, ten of this method's conduction edges were within about 0.8 eV, as often high as low. MgO's was about 3 eV too low, and that of an oxide of Al and Ti 1.5 eV too high. So a change in the barrier for electrons between insulators was no better than predicting none.", "caveats": ["By our own rule, a cell is partly crystallised if its cations' strongest Bragg peak is over half a perfect crystal's. Glassy ones have 0.15 to 0.4 of it, and some lie between.", "The hybrid's gaps of these glasses can miss those of real films by about 2 eV either way. Silica's is 9.9 eV against a measured 8.9 (Afanas'ev and Stesmans, 2000), and MgO's barriers on GaN are 2.3 eV for holes and 0.1 for electrons, against a measured 1.2 and 2.8 (Supardan and colleagues, 2019)."], "why_null": "On GaN, this method put the conduction edge about 3 eV too low for MgO, and 1.5 eV too high for an oxide of Al and Ti, so it gives no barrier for electrons for insulators like those.", "against_photoemission": "This very pair wasn't compared. In the check's MgO on GaN, the insulator's conduction edge over the channel's valence edge is 2.91 eV below one group's measured value, and the barrier for holes is 1.12 eV above one group's measured value. This design may miss by another amount.", "quench_ps": 13.8, "partly_crystallised": false, "strongest_bragg_peak_of_the_cations": 0.205, "barriers_ev": {"electrons": null, "holes": 0.786}, "r2scan_gap_at_one_k_point_ev": 2.078, "largest_force_left_ev_angstrom": 0.45, "structure_from_learned_potential": {"lattice_angstrom": [[9.567, 5.524, 0.0], [-9.567, 5.524, 0.0], [0.0, 0.0, 50.275]], "sites_fractional": [["Ga", 0.0061, 0.5082, 0.5596], ["Ga", 0.1709, 0.8351, 0.5587], ["Ga", 0.0063, 0.9994, 0.5613], ["Ga", 0.173, 0.3398, 0.5586], ["Ga", 0.3394, 0.6701, 0.5607], ["Ga", 0.3346, 0.1676, 0.5501], ["Ga", 0.5054, 0.5066, 0.5596], ["Ga", 0.6731, 0.8417, 0.5562], ["Ga", 0.5067, 0.0027, 0.5598], ["Ga", 0.6723, 0.3375, 0.5486], ["Ga", 0.8369, 0.6728, 0.5604], ["Ga", 0.8421, 0.1733, 0.5574], ["N", 0.1732, 0.6695, 0.5458], ["N", 0.3401, 0.0032, 0.5452], ["N", 0.1684, 0.169, 0.5455], ["N", 0.3403, 0.5041, 0.5454], ["N", 0.5027, 0.8376, 0.5451], ["N", 0.503, 0.3371, 0.545], ["N", 0.6712, 0.67, 0.5456], ["N", 0.844, 0.0074, 0.545], ["N", 0.6711, 0.1694, 0.5448], ["N", 0.8379, 0.5068, 0.5453], ["N", 0.0031, 0.835, 0.5457], ["N", 0.0066, 0.3421, 0.5453], ["Ga", 0.1683, 0.6667, 0.5072], ["Ga", 0.3339, 0.9973, 0.5059], ["Ga", 0.1631, 0.1664, 0.506], ["Ga", 0.3341, 0.5014, 0.507], ["Ga", 0.4994, 0.8325, 0.5068], ["Ga", 0.4997, 0.3358, 0.5046], ["Ga", 0.6678, 0.6672, 0.5069], ["Ga", 0.8352, 0.0007, 0.5066], ["Ga", 0.6669, 0.1634, 0.5055], ["Ga", 0.8382, 0.505, 0.5057], ["Ga", 0.0002, 0.8341, 0.5072], ["Ga", 0.0011, 0.3351, 0.5068], ["N", 0.0, 0.5, 0.4937], ["N", 0.1667, 0.8333, 0.4937], ["N", 0.0, 0.0, 0.4937], ["N", 0.1667, 0.3333, 0.4937], ["N", 0.3333, 0.6667, 0.4937], ["N", 0.3333, 0.1667, 0.4937], ["N", 0.5, 0.5, 0.4937], ["N", 0.6667, 0.8333, 0.4937], ["N", 0.5, 0.0, 0.4937], ["N", 0.6667, 0.3333, 0.4937], ["N", 0.8333, 0.6667, 0.4937], ["N", 0.8333, 0.1667, 0.4937], ["Ga", 0.0, 0.5, 0.4548], ["Ga", 0.1667, 0.8333, 0.4548], ["Ga", 0.0, 0.0, 0.4548], ["Ga", 0.1667, 0.3333, 0.4548], ["Ga", 0.3333, 0.6667, 0.4548], ["Ga", 0.3333, 0.1667, 0.4548], ["Ga", 0.5, 0.5, 0.4548], ["Ga", 0.6667, 0.8333, 0.4548], ["Ga", 0.5, 0.0, 0.4548], ["Ga", 0.6667, 0.3333, 0.4548], ["Ga", 0.8333, 0.6667, 0.4548], ["Ga", 0.8333, 0.1667, 0.4548], ["N", 0.1667, 0.6667, 0.442], ["N", 0.3333, 1.0, 0.442], ["N", 0.1667, 0.1667, 0.442], ["N", 0.3333, 0.5, 0.442], ["N", 0.5, 0.8333, 0.442], ["N", 0.5, 0.3333, 0.442], ["N", 0.6667, 0.6667, 0.442], ["N", 0.8333, 1.0, 0.442], ["N", 0.6667, 0.1667, 0.442], ["N", 0.8333, 0.5, 0.442], ["N", 0.0, 0.8333, 0.442], ["N", 1.0, 0.3333, 0.442], ["Ga", 0.1667, 0.6667, 0.4031], ["Ga", 0.3333, 1.0, 0.4031], ["Ga", 0.1667, 0.1667, 0.4031], ["Ga", 0.3333, 0.5, 0.4031], ["Ga", 0.5, 0.8333, 0.4031], ["Ga", 0.5, 0.3333, 0.4031], ["Ga", 0.6667, 0.6667, 0.4031], ["Ga", 0.8333, 1.0, 0.4031], ["Ga", 0.6667, 0.1667, 0.4031], ["Ga", 0.8333, 0.5, 0.4031], ["Ga", 0.0, 0.8333, 0.4031], ["Ga", 1.0, 0.3333, 0.4031], ["N", 0.0, 0.5, 0.3904], ["N", 0.1667, 0.8333, 0.3904], ["N", 0.0, 0.0, 0.3904], ["N", 0.1667, 0.3333, 0.3904], ["N", 0.3333, 0.6667, 0.3904], ["N", 0.3333, 0.1667, 0.3904], ["N", 0.5, 0.5, 0.3904], ["N", 0.6667, 0.8333, 0.3904], ["N", 0.5, 0.0, 0.3904], ["N", 0.6667, 0.3333, 0.3904], ["N", 0.8333, 0.6667, 0.3904], ["N", 0.8333, 0.1667, 0.3904], ["Ga", 0.0, 0.5, 0.3514], ["Ga", 0.1667, 0.8333, 0.3514], ["Ga", 0.0, 0.0, 0.3514], ["Ga", 0.1667, 0.3333, 0.3514], ["Ga", 0.3333, 0.6667, 0.3514], ["Ga", 0.3333, 0.1667, 0.3514], ["Ga", 0.5, 0.5, 0.3514], ["Ga", 0.6667, 0.8333, 0.3514], ["Ga", 0.5, 0.0, 0.3514], ["Ga", 0.6667, 0.3333, 0.3514], ["Ga", 0.8333, 0.6667, 0.3514], ["Ga", 0.8333, 0.1667, 0.3514], ["N", 0.1667, 0.6667, 0.3387], ["N", 0.3333, 1.0, 0.3387], ["N", 0.1667, 0.1667, 0.3387], ["N", 0.3333, 0.5, 0.3387], ["N", 0.5, 0.8333, 0.3387], ["N", 0.5, 0.3333, 0.3387], ["N", 0.6667, 0.6667, 0.3387], ["N", 0.8333, 1.0, 0.3387], ["N", 0.6667, 0.1667, 0.3387], ["N", 0.8333, 0.5, 0.3387], ["N", 0.0, 0.8333, 0.3387], ["N", 1.0, 0.3333, 0.3387], ["H", 0.3333, 1.0, 0.3184], ["H", 0.1667, 0.1667, 0.3184], ["H", 0.3333, 0.5, 0.3184], ["H", 0.5, 0.8333, 0.3184], ["H", 0.6667, 0.6667, 0.3184], ["H", 0.6667, 0.1667, 0.3184], ["H", 0.8333, 0.5, 0.3184], ["H", 0.0, 0.8333, 0.3184], ["H", 1.0, 0.3333, 0.3184], ["Ga", 0.9979, 0.5015, 0.9975], ["Ga", 0.1631, 0.8317, 0.9979], ["Ga", 0.9956, 0.9944, 0.9967], ["Ga", 0.1588, 0.3306, 0.9985], ["Ga", 0.3342, 0.6699, 0.9989], ["Ga", 0.3322, 0.1655, 0.0091], ["Ga", 0.4869, 0.4903, 0.9986], ["Ga", 0.663, 0.8334, 0.0064], ["Ga", 0.4999, 0.008, 0.9982], ["Ga", 0.669, 0.3399, 0.0025], ["Ga", 0.8299, 0.6657, 0.9992], ["Ga", 0.8256, 0.1674, 0.9976], ["N", 0.1667, 0.6674, 0.0119], ["N", 0.3295, 0.9964, 0.0132], ["N", 0.1619, 0.1639, 0.0119], ["N", 0.3261, 0.4979, 0.012], ["N", 0.4991, 0.8401, 0.013], ["N", 0.497, 0.3347, 0.0147], ["N", 0.6576, 0.6613, 0.0118], ["N", 0.8324, 0.0014, 0.0119], ["N", 0.6638, 0.1681, 0.0132], ["N", 0.8375, 0.5062, 0.0137], ["N", 0.9976, 0.8333, 0.012], ["N", 0.9936, 0.3318, 0.0116], ["Ga", 0.166, 0.6661, 0.0507], ["Ga", 0.3327, 0.9964, 0.0524], ["Ga", 0.1632, 0.1665, 0.052], ["Ga", 0.3321, 0.4998, 0.0509], ["Ga", 0.4981, 0.834, 0.0521], ["Ga", 0.5019, 0.3357, 0.0532], ["Ga", 0.666, 0.6643, 0.0518], ["Ga", 0.8353, 0.0025, 0.0515], ["Ga", 0.6667, 0.1662, 0.0515], ["Ga", 0.8358, 0.5017, 0.0517], ["Ga", 0.0003, 0.8336, 0.0507], ["Ga", 0.9987, 0.3339, 0.0506], ["N", 0.0, 0.5, 0.0644], ["N", 0.1667, 0.8333, 0.0644], ["N", 0.0, 0.0, 0.0644], ["N", 0.1667, 0.3333, 0.0644], ["N", 0.3333, 0.6667, 0.0644], ["N", 0.3333, 0.1667, 0.0644], ["N", 0.5, 0.5, 0.0644], ["N", 0.6667, 0.8333, 0.0644], ["N", 0.5, 0.0, 0.0644], ["N", 0.6667, 0.3333, 0.0644], ["N", 0.8333, 0.6667, 0.0644], ["N", 0.8333, 0.1667, 0.0644], ["Ga", 0.0, 0.5, 0.1033], ["Ga", 0.1667, 0.8333, 0.1033], ["Ga", 0.0, 0.0, 0.1033], ["Ga", 0.1667, 0.3333, 0.1033], ["Ga", 0.3333, 0.6667, 0.1033], ["Ga", 0.3333, 0.1667, 0.1033], ["Ga", 0.5, 0.5, 0.1033], ["Ga", 0.6667, 0.8333, 0.1033], ["Ga", 0.5, 0.0, 0.1033], ["Ga", 0.6667, 0.3333, 0.1033], ["Ga", 0.8333, 0.6667, 0.1033], ["Ga", 0.8333, 0.1667, 0.1033], ["N", 0.1667, 0.6667, 0.1161], ["N", 0.3333, 1.0, 0.1161], ["N", 0.1667, 0.1667, 0.1161], ["N", 0.3333, 0.5, 0.1161], ["N", 0.5, 0.8333, 0.1161], ["N", 0.5, 0.3333, 0.1161], ["N", 0.6667, 0.6667, 0.1161], ["N", 0.8333, 1.0, 0.1161], ["N", 0.6667, 0.1667, 0.1161], ["N", 0.8333, 0.5, 0.1161], ["N", 0.0, 0.8333, 0.1161], ["N", 1.0, 0.3333, 0.1161], ["Ga", 0.1667, 0.6667, 0.155], ["Ga", 0.3333, 1.0, 0.155], ["Ga", 0.1667, 0.1667, 0.155], ["Ga", 0.3333, 0.5, 0.155], ["Ga", 0.5, 0.8333, 0.155], ["Ga", 0.5, 0.3333, 0.155], ["Ga", 0.6667, 0.6667, 0.155], ["Ga", 0.8333, 1.0, 0.155], ["Ga", 0.6667, 0.1667, 0.155], ["Ga", 0.8333, 0.5, 0.155], ["Ga", 0.0, 0.8333, 0.155], ["Ga", 1.0, 0.3333, 0.155], ["N", 0.0, 0.5, 0.1677], ["N", 0.1667, 0.8333, 0.1677], ["N", 0.0, 0.0, 0.1677], ["N", 0.1667, 0.3333, 0.1677], ["N", 0.3333, 0.6667, 0.1677], ["N", 0.3333, 0.1667, 0.1677], ["N", 0.5, 0.5, 0.1677], ["N", 0.6667, 0.8333, 0.1677], ["N", 0.5, 0.0, 0.1677], ["N", 0.6667, 0.3333, 0.1677], ["N", 0.8333, 0.6667, 0.1677], ["N", 0.8333, 0.1667, 0.1677], ["Ga", 0.0, 0.5, 0.2066], ["Ga", 0.1667, 0.8333, 0.2066], ["Ga", 0.0, 0.0, 0.2066], ["Ga", 0.1667, 0.3333, 0.2066], ["Ga", 0.3333, 0.6667, 0.2066], ["Ga", 0.3333, 0.1667, 0.2066], ["Ga", 0.5, 0.5, 0.2066], ["Ga", 0.6667, 0.8333, 0.2066], ["Ga", 0.5, 0.0, 0.2066], ["Ga", 0.6667, 0.3333, 0.2066], ["Ga", 0.8333, 0.6667, 0.2066], ["Ga", 0.8333, 0.1667, 0.2066], ["N", 0.1667, 0.6667, 0.2194], ["N", 0.3333, 1.0, 0.2194], ["N", 0.1667, 0.1667, 0.2194], ["N", 0.3333, 0.5, 0.2194], ["N", 0.5, 0.8333, 0.2194], ["N", 0.5, 0.3333, 0.2194], ["N", 0.6667, 0.6667, 0.2194], ["N", 0.8333, 1.0, 0.2194], ["N", 0.6667, 0.1667, 0.2194], ["N", 0.8333, 0.5, 0.2194], ["N", 0.0, 0.8333, 0.2194], ["N", 1.0, 0.3333, 0.2194], ["H", 0.3333, 1.0, 0.2397], ["H", 0.1667, 0.1667, 0.2397], ["H", 0.3333, 0.5, 0.2397], ["H", 0.5, 0.8333, 0.2397], ["H", 0.6667, 0.6667, 0.2397], ["H", 0.6667, 0.1667, 0.2397], ["H", 0.8333, 0.5, 0.2397], ["H", 0.0, 0.8333, 0.2397], ["H", 1.0, 0.3333, 0.2397], ["O", 0.7774, 0.4584, 0.6701], ["O", 0.005, 0.1502, 0.857], ["O", 0.3307, 0.2296, 0.7086], ["O", 0.3778, 0.7021, 0.9638], ["Ba", 0.5898, 0.0282, 0.7831], ["O", 0.0087, 0.0038, 0.5973], ["O", 0.6475, 0.8963, 0.827], ["O", 0.6683, 0.6784, 0.6928], ["O", 0.0001, 0.9704, 0.699], ["O", 0.9975, 0.2822, 0.914], ["O", 0.6171, 0.6508, 0.9251], ["Mg", 0.0346, 0.9747, 0.637], ["Mg", 0.2101, 0.2279, 0.8517], ["O", 0.8714, 0.9693, 0.9118], ["Ba", 0.9169, 0.7175, 0.6972], ["O", 0.3342, 0.4837, 0.6505], ["Ba", 0.6027, 0.8548, 0.9025], ["Mg", 0.293, 0.8579, 0.7334], ["O", 0.1163, 0.3068, 0.73], ["Ba", 0.5389, 0.4872, 0.8818], ["Mg", 0.2088, 0.9731, 0.7725], ["Ba", 0.3388, 0.0153, 0.6263], ["O", 0.3034, 0.6638, 0.8148], ["O", 0.8939, 0.2908, 0.6944], ["Ba", 0.4658, 0.1001, 0.886], ["Mg", 0.4531, 0.2488, 0.7708], ["O", 0.6042, 0.3227, 0.917], ["Mg", 0.7132, 0.2773, 0.6874], ["Mg", 0.6697, 0.6851, 0.6087], ["O", 0.5923, 0.2849, 0.7971], ["O", 0.2001, 0.7844, 0.8606], ["Mg", 0.6503, 0.2024, 0.9496], ["O", 0.6874, 0.8568, 0.5923], ["O", 0.4292, 0.4278, 0.8289], ["O", 0.8231, 0.6649, 0.9629], ["O", 0.6334, 0.1516, 0.6552], ["O", 0.4827, 0.0023, 0.8368], ["Mg", 0.7589, 0.3482, 0.8208], ["Mg", 0.8388, 0.8009, 0.9341], ["Mg", 0.277, 0.6886, 0.888], ["O", 0.3028, 0.123, 0.8436], ["Mg", 0.1936, 0.0519, 0.6892], ["O", 0.8301, 0.664, 0.5971], ["O", 0.8724, 0.0053, 0.6457], ["Ba", 0.2718, 0.2036, 0.9397], ["O", 0.3897, 0.0555, 0.7548], ["Mg", 0.5269, 0.9967, 0.6814], ["O", 0.5241, 0.0145, 0.5955], ["Mg", 0.1679, 0.3875, 0.8923], ["Mg", 0.1301, 0.6249, 0.8372], ["O", 0.1806, 0.3539, 0.5944], ["Mg", 0.9568, 0.4541, 0.6689], ["O", 0.7185, 0.1134, 0.8818], ["Mg", 0.6466, 0.493, 0.946], ["Mg", 0.7208, 0.8419, 0.668], ["Mg", 0.9949, 0.6755, 0.9469], ["Mg", 0.2856, 0.9448, 0.8348], ["Ba", 0.5268, 0.4406, 0.6729], ["Ba", 0.8694, 0.061, 0.7247], ["Ba", 0.5457, 0.6851, 0.7389], ["Mg", 0.3494, 0.4943, 0.6112], ["O", 0.2291, 0.1595, 0.7757], ["O", 0.2833, 0.3002, 0.8886], ["O", 0.3803, 0.862, 0.9094], ["Ba", 0.9328, 0.6775, 0.792], ["O", 0.9842, 0.9922, 0.9607], ["O", 0.4574, 0.4505, 0.9627], ["O", 0.3904, 0.8392, 0.6548], ["Ba", 0.9316, 0.039, 0.8082], ["O", 0.3687, 0.6717, 0.5964], ["O", 0.4276, 0.6709, 0.865], ["O", 0.009, 0.5163, 0.9608], ["O", 0.9554, 0.5034, 0.8192], ["Ba", 0.7249, 0.3136, 0.6174], ["Mg", 0.1017, 0.4343, 0.9418], ["Mg", 0.8997, 0.1249, 0.889], ["O", 0.2622, 0.544, 0.9168], ["O", 0.1757, 0.8416, 0.594], ["Mg", 0.2618, 0.2767, 0.741], ["O", 0.1629, 0.33, 0.8189], ["Mg", 0.5227, 0.8457, 0.6114], ["O", 0.5888, 0.1465, 0.7111], ["Mg", 0.2595, 0.7392, 0.7835], ["O", 0.946, 0.3215, 0.6426], ["O", 0.1699, 0.832, 0.9616], ["Mg", 0.2077, 0.7855, 0.6707], ["O", 0.1149, 0.7729, 0.7526], ["O", 0.6555, 0.3538, 0.8531], ["O", 0.2943, 0.9424, 0.6982], ["Mg", 0.0212, 0.3566, 0.6077], ["O", 0.4286, 0.4165, 0.763], ["O", 0.7971, 0.1542, 0.9614], ["Mg", 0.0026, 0.3224, 0.8357], ["Mg", 0.4176, 0.1238, 0.7186], ["Mg", 0.4496, 0.8105, 0.8385], ["O", 0.6842, 0.9675, 0.6876], ["Mg", 0.303, 0.345, 0.7954], ["O", 0.92, 0.6924, 0.9121], ["Ba", 0.6306, 0.6877, 0.8106], ["O", 0.4864, 0.029, 0.9623], ["O", 0.8521, 0.1888, 0.5935], ["Mg", 0.683, 0.0703, 0.8444], ["Mg", 0.4243, 0.586, 0.9419], ["O", 0.1092, 0.6065, 0.6877], ["O", 0.0643, 0.8031, 0.6475], ["Mg", 0.3439, 0.8477, 0.9471], ["O", 0.6674, 0.3586, 0.9677], ["Ba", 0.051, 0.476, 0.7309], ["Ba", 0.1318, 0.284, 0.6731], ["Mg", 0.4882, 0.2802, 0.8303], ["Mg", 0.8495, 0.0226, 0.6076], ["O", 0.1359, 0.3036, 0.9623], ["Ba", 0.9978, 0.8567, 0.8733], ["O", 0.9886, 0.5102, 0.5961], ["O", 0.1291, 0.4791, 0.8616], ["Mg", 0.3037, 0.5143, 0.8382], ["O", 0.8791, 0.7987, 0.8262], ["O", 0.5895, 0.7408, 0.6386], ["O", 0.7295, 0.8759, 0.767], ["O", 0.2102, 0.1176, 0.6529], ["O", 0.5171, 0.5013, 0.5958], ["O", 0.1959, 0.8541, 0.8023], ["Ba", 0.8361, 0.4095, 0.8921], ["Mg", 0.4111, 0.6775, 0.6554], ["Mg", 0.9368, 0.1247, 0.9431], ["Mg", 0.806, 0.1322, 0.6618], ["Mg", 0.0128, 0.6985, 0.6121], ["O", 0.8143, 0.2043, 0.8193], ["O", 0.3766, 0.7677, 0.7529]]}, "structure_after_r2scan": {"lattice_angstrom": [[9.567, 5.524, 0.0], [-9.567, 5.524, 0.0], [0.0, 0.0, 50.275]], "sites_fractional": [["Ga", 0.0057, 0.5057, 0.5596], ["Ga", 0.1706, 0.8335, 0.5592], ["Ga", 0.0064, 0.9977, 0.5607], ["Ga", 0.173, 0.3393, 0.5596], ["Ga", 0.3401, 0.6692, 0.5607], ["Ga", 0.3343, 0.166, 0.5513], ["Ga", 0.5044, 0.5055, 0.5598], ["Ga", 0.6734, 0.8396, 0.5559], ["Ga", 0.5067, 0.9998, 0.5608], ["Ga", 0.6728, 0.3372, 0.5494], ["Ga", 0.8378, 0.6712, 0.5601], ["Ga", 0.8423, 0.1715, 0.5577], ["N", 0.1733, 0.6682, 0.546], ["N", 0.3409, 0.0022, 0.5458], ["N", 0.1691, 0.1693, 0.5459], ["N", 0.3393, 0.5025, 0.5456], ["N", 0.5032, 0.8368, 0.5452], ["N", 0.5028, 0.3359, 0.5454], ["N", 0.6712, 0.6679, 0.5454], ["N", 0.8441, 0.0065, 0.5448], ["N", 0.6705, 0.1679, 0.5454], ["N", 0.8386, 0.5055, 0.545], ["N", 0.0039, 0.8338, 0.5455], ["N", 0.0066, 0.3399, 0.5454], ["Ga", 0.1683, 0.6666, 0.5074], ["Ga", 0.334, 0.9974, 0.5064], ["Ga", 0.1635, 0.1668, 0.5064], ["Ga", 0.3338, 0.5011, 0.5073], ["Ga", 0.4993, 0.8326, 0.5069], ["Ga", 0.4995, 0.3356, 0.5051], ["Ga", 0.6677, 0.6668, 0.5069], ["Ga", 0.8354, 0.0008, 0.5066], ["Ga", 0.6668, 0.1633, 0.506], ["Ga", 0.8379, 0.5047, 0.5059], ["Ga", 0.0003, 0.8337, 0.5072], ["Ga", 0.0014, 0.335, 0.507], ["N", 0.0, 0.5, 0.4937], ["N", 0.1667, 0.8333, 0.4937], ["N", 0.0, 0.0, 0.4937], ["N", 0.1667, 0.3333, 0.4937], ["N", 0.3333, 0.6667, 0.4937], ["N", 0.3333, 0.1667, 0.4937], ["N", 0.5, 0.5, 0.4937], ["N", 0.6667, 0.8333, 0.4937], ["N", 0.5, 0.0, 0.4937], ["N", 0.6667, 0.3333, 0.4937], ["N", 0.8333, 0.6667, 0.4937], ["N", 0.8333, 0.1667, 0.4937], ["Ga", 0.0, 0.5, 0.4548], ["Ga", 0.1667, 0.8333, 0.4548], ["Ga", 0.0, 0.0, 0.4548], ["Ga", 0.1667, 0.3333, 0.4548], ["Ga", 0.3333, 0.6667, 0.4548], ["Ga", 0.3333, 0.1667, 0.4548], ["Ga", 0.5, 0.5, 0.4548], ["Ga", 0.6667, 0.8333, 0.4548], ["Ga", 0.5, 0.0, 0.4548], ["Ga", 0.6667, 0.3333, 0.4548], ["Ga", 0.8333, 0.6667, 0.4548], ["Ga", 0.8333, 0.1667, 0.4548], ["N", 0.1667, 0.6667, 0.442], ["N", 0.3333, 1.0, 0.442], ["N", 0.1667, 0.1667, 0.442], ["N", 0.3333, 0.5, 0.442], ["N", 0.5, 0.8333, 0.442], ["N", 0.5, 0.3333, 0.442], ["N", 0.6667, 0.6667, 0.442], ["N", 0.8333, 1.0, 0.442], ["N", 0.6667, 0.1667, 0.442], ["N", 0.8333, 0.5, 0.442], ["N", 0.0, 0.8333, 0.442], ["N", 1.0, 0.3333, 0.442], ["Ga", 0.1667, 0.6667, 0.4031], ["Ga", 0.3333, 1.0, 0.4031], ["Ga", 0.1667, 0.1667, 0.4031], ["Ga", 0.3333, 0.5, 0.4031], ["Ga", 0.5, 0.8333, 0.4031], ["Ga", 0.5, 0.3333, 0.4031], ["Ga", 0.6667, 0.6667, 0.4031], ["Ga", 0.8333, 1.0, 0.4031], ["Ga", 0.6667, 0.1667, 0.4031], ["Ga", 0.8333, 0.5, 0.4031], ["Ga", 0.0, 0.8333, 0.4031], ["Ga", 1.0, 0.3333, 0.4031], ["N", 0.0, 0.5, 0.3904], ["N", 0.1667, 0.8333, 0.3904], ["N", 0.0, 0.0, 0.3904], ["N", 0.1667, 0.3333, 0.3904], ["N", 0.3333, 0.6667, 0.3904], ["N", 0.3333, 0.1667, 0.3904], ["N", 0.5, 0.5, 0.3904], ["N", 0.6667, 0.8333, 0.3904], ["N", 0.5, 0.0, 0.3904], ["N", 0.6667, 0.3333, 0.3904], ["N", 0.8333, 0.6667, 0.3904], ["N", 0.8333, 0.1667, 0.3904], ["Ga", 0.0, 0.5, 0.3514], ["Ga", 0.1667, 0.8333, 0.3514], ["Ga", 0.0, 0.0, 0.3514], ["Ga", 0.1667, 0.3333, 0.3514], ["Ga", 0.3333, 0.6667, 0.3514], ["Ga", 0.3333, 0.1667, 0.3514], ["Ga", 0.5, 0.5, 0.3514], ["Ga", 0.6667, 0.8333, 0.3514], ["Ga", 0.5, 0.0, 0.3514], ["Ga", 0.6667, 0.3333, 0.3514], ["Ga", 0.8333, 0.6667, 0.3514], ["Ga", 0.8333, 0.1667, 0.3514], ["N", 0.1667, 0.6667, 0.3387], ["N", 0.3333, 1.0, 0.3387], ["N", 0.1667, 0.1667, 0.3387], ["N", 0.3333, 0.5, 0.3387], ["N", 0.5, 0.8333, 0.3387], ["N", 0.5, 0.3333, 0.3387], ["N", 0.6667, 0.6667, 0.3387], ["N", 0.8333, 1.0, 0.3387], ["N", 0.6667, 0.1667, 0.3387], ["N", 0.8333, 0.5, 0.3387], ["N", 0.0, 0.8333, 0.3387], ["N", 1.0, 0.3333, 0.3387], ["H", 0.3333, 1.0, 0.3184], ["H", 0.1667, 0.1667, 0.3184], ["H", 0.3333, 0.5, 0.3184], ["H", 0.5, 0.8333, 0.3184], ["H", 0.6667, 0.6667, 0.3184], ["H", 0.6667, 0.1667, 0.3184], ["H", 0.8333, 0.5, 0.3184], ["H", 0.0, 0.8333, 0.3184], ["H", 1.0, 0.3333, 0.3184], ["Ga", 0.9973, 0.5006, 0.9975], ["Ga", 0.16, 0.8298, 0.9977], ["Ga", 0.0002, 0.0017, 0.9978], ["Ga", 0.1661, 0.338, 0.9985], ["Ga", 0.3356, 0.6694, 0.9987], ["Ga", 0.3349, 0.1681, 0.0085], ["Ga", 0.4891, 0.4899, 0.9992], ["Ga", 0.6627, 0.8331, 0.0062], ["Ga", 0.4986, 0.0053, 0.9983], ["Ga", 0.6703, 0.3387, 0.0022], ["Ga", 0.8283, 0.666, 0.9984], ["Ga", 0.8255, 0.1663, 0.9977], ["N", 0.1669, 0.6669, 0.0117], ["N", 0.3277, 0.9961, 0.0127], ["N", 0.1663, 0.1699, 0.0125], ["N", 0.3314, 0.5021, 0.0129], ["N", 0.499, 0.8394, 0.013], ["N", 0.5007, 0.3348, 0.015], ["N", 0.659, 0.6622, 0.0119], ["N", 0.8326, 0.0011, 0.012], ["N", 0.6635, 0.1663, 0.0133], ["N", 0.8374, 0.5072, 0.0133], ["N", 0.9961, 0.8343, 0.0116], ["N", 0.9953, 0.3313, 0.0113], ["Ga", 0.1661, 0.6659, 0.0504], ["Ga", 0.3324, 0.9966, 0.052], ["Ga", 0.1643, 0.1675, 0.0519], ["Ga", 0.3328, 0.5005, 0.0512], ["Ga", 0.4979, 0.8339, 0.052], ["Ga", 0.5022, 0.3355, 0.0531], ["Ga", 0.6662, 0.6644, 0.0516], ["Ga", 0.8351, 0.0024, 0.0515], ["Ga", 0.6665, 0.1661, 0.0514], ["Ga", 0.8356, 0.5019, 0.0514], ["Ga", 0.9998, 0.8332, 0.0505], ["Ga", 0.999, 0.3337, 0.0503], ["N", 0.0, 0.5, 0.0644], ["N", 0.1667, 0.8333, 0.0644], ["N", 0.0, 0.0, 0.0644], ["N", 0.1667, 0.3333, 0.0644], ["N", 0.3333, 0.6667, 0.0644], ["N", 0.3333, 0.1667, 0.0644], ["N", 0.5, 0.5, 0.0644], ["N", 0.6667, 0.8333, 0.0644], ["N", 0.5, 0.0, 0.0644], ["N", 0.6667, 0.3333, 0.0644], ["N", 0.8333, 0.6667, 0.0644], ["N", 0.8333, 0.1667, 0.0644], ["Ga", 0.0, 0.5, 0.1033], ["Ga", 0.1667, 0.8333, 0.1033], ["Ga", 0.0, 0.0, 0.1033], ["Ga", 0.1667, 0.3333, 0.1033], ["Ga", 0.3333, 0.6667, 0.1033], ["Ga", 0.3333, 0.1667, 0.1033], ["Ga", 0.5, 0.5, 0.1033], ["Ga", 0.6667, 0.8333, 0.1033], ["Ga", 0.5, 0.0, 0.1033], ["Ga", 0.6667, 0.3333, 0.1033], ["Ga", 0.8333, 0.6667, 0.1033], ["Ga", 0.8333, 0.1667, 0.1033], ["N", 0.1667, 0.6667, 0.1161], ["N", 0.3333, 1.0, 0.1161], ["N", 0.1667, 0.1667, 0.1161], ["N", 0.3333, 0.5, 0.1161], ["N", 0.5, 0.8333, 0.1161], ["N", 0.5, 0.3333, 0.1161], ["N", 0.6667, 0.6667, 0.1161], ["N", 0.8333, 1.0, 0.1161], ["N", 0.6667, 0.1667, 0.1161], ["N", 0.8333, 0.5, 0.1161], ["N", 0.0, 0.8333, 0.1161], ["N", 1.0, 0.3333, 0.1161], ["Ga", 0.1667, 0.6667, 0.155], ["Ga", 0.3333, 1.0, 0.155], ["Ga", 0.1667, 0.1667, 0.155], ["Ga", 0.3333, 0.5, 0.155], ["Ga", 0.5, 0.8333, 0.155], ["Ga", 0.5, 0.3333, 0.155], ["Ga", 0.6667, 0.6667, 0.155], ["Ga", 0.8333, 1.0, 0.155], ["Ga", 0.6667, 0.1667, 0.155], ["Ga", 0.8333, 0.5, 0.155], ["Ga", 0.0, 0.8333, 0.155], ["Ga", 1.0, 0.3333, 0.155], ["N", 0.0, 0.5, 0.1677], ["N", 0.1667, 0.8333, 0.1677], ["N", 0.0, 0.0, 0.1677], ["N", 0.1667, 0.3333, 0.1677], ["N", 0.3333, 0.6667, 0.1677], ["N", 0.3333, 0.1667, 0.1677], ["N", 0.5, 0.5, 0.1677], ["N", 0.6667, 0.8333, 0.1677], ["N", 0.5, 0.0, 0.1677], ["N", 0.6667, 0.3333, 0.1677], ["N", 0.8333, 0.6667, 0.1677], ["N", 0.8333, 0.1667, 0.1677], ["Ga", 0.0, 0.5, 0.2066], ["Ga", 0.1667, 0.8333, 0.2066], ["Ga", 0.0, 0.0, 0.2066], ["Ga", 0.1667, 0.3333, 0.2066], ["Ga", 0.3333, 0.6667, 0.2066], ["Ga", 0.3333, 0.1667, 0.2066], ["Ga", 0.5, 0.5, 0.2066], ["Ga", 0.6667, 0.8333, 0.2066], ["Ga", 0.5, 0.0, 0.2066], ["Ga", 0.6667, 0.3333, 0.2066], ["Ga", 0.8333, 0.6667, 0.2066], ["Ga", 0.8333, 0.1667, 0.2066], ["N", 0.1667, 0.6667, 0.2194], ["N", 0.3333, 1.0, 0.2194], ["N", 0.1667, 0.1667, 0.2194], ["N", 0.3333, 0.5, 0.2194], ["N", 0.5, 0.8333, 0.2194], ["N", 0.5, 0.3333, 0.2194], ["N", 0.6667, 0.6667, 0.2194], ["N", 0.8333, 1.0, 0.2194], ["N", 0.6667, 0.1667, 0.2194], ["N", 0.8333, 0.5, 0.2194], ["N", 0.0, 0.8333, 0.2194], ["N", 1.0, 0.3333, 0.2194], ["H", 0.3333, 1.0, 0.2397], ["H", 0.1667, 0.1667, 0.2397], ["H", 0.3333, 0.5, 0.2397], ["H", 0.5, 0.8333, 0.2397], ["H", 0.6667, 0.6667, 0.2397], ["H", 0.6667, 0.1667, 0.2397], ["H", 0.8333, 0.5, 0.2397], ["H", 0.0, 0.8333, 0.2397], ["H", 1.0, 0.3333, 0.2397], ["O", 0.748, 0.4267, 0.6781], ["O", 0.9719, 0.0747, 0.8576], ["O", 0.3092, 0.1859, 0.7098], ["O", 0.379, 0.696, 0.9634], ["Ba", 0.5675, 0.0009, 0.781], ["O", 0.0101, 0.0006, 0.5966], ["O", 0.6267, 0.8483, 0.8291], ["O", 0.6061, 0.6467, 0.6908], ["O", 0.9547, 0.9246, 0.6923], ["O", 0.9758, 0.2381, 0.9146], ["O", 0.5842, 0.603, 0.9227], ["Mg", 0.0381, 0.9666, 0.6354], ["Mg", 0.1745, 0.1812, 0.8519], ["O", 0.829, 0.9236, 0.9145], ["Ba", 0.885, 0.6798, 0.7026], ["O", 0.3432, 0.4774, 0.6519], ["Ba", 0.5614, 0.8122, 0.904], ["Mg", 0.2189, 0.7972, 0.7322], ["O", 0.1047, 0.2763, 0.7267], ["Ba", 0.5136, 0.4558, 0.8801], ["Mg", 0.1719, 0.9368, 0.7723], ["Ba", 0.3343, 0.9775, 0.631], ["O", 0.2825, 0.6196, 0.816], ["O", 0.8759, 0.2614, 0.6961], ["Ba", 0.4436, 0.0721, 0.885], ["Mg", 0.4212, 0.209, 0.7707], ["O", 0.5856, 0.2877, 0.9172], ["Mg", 0.6895, 0.2396, 0.6918], ["Mg", 0.6744, 0.6801, 0.6085], ["O", 0.5643, 0.2493, 0.7965], ["O", 0.1665, 0.7464, 0.8598], ["Mg", 0.6363, 0.1864, 0.9486], ["O", 0.6917, 0.8527, 0.5916], ["O", 0.404, 0.3952, 0.8278], ["O", 0.8118, 0.6582, 0.9621], ["O", 0.6184, 0.1261, 0.6575], ["O", 0.455, 0.9552, 0.8356], ["Mg", 0.7279, 0.3082, 0.8202], ["Mg", 0.7899, 0.7389, 0.9283], ["Mg", 0.2436, 0.6627, 0.8887], ["O", 0.277, 0.0842, 0.8429], ["Mg", 0.1616, 0.0121, 0.6887], ["O", 0.8327, 0.6609, 0.5966], ["O", 0.8888, 0.0189, 0.6449], ["Ba", 0.247, 0.1864, 0.9394], ["O", 0.3568, 0.0109, 0.7565], ["Mg", 0.5247, 0.9619, 0.6833], ["O", 0.5255, 0.0074, 0.5969], ["Mg", 0.1409, 0.3614, 0.8924], ["Mg", 0.1025, 0.5869, 0.8368], ["O", 0.1791, 0.3566, 0.5955], ["Mg", 0.931, 0.4318, 0.6737], ["O", 0.6935, 0.0745, 0.8813], ["Mg", 0.6233, 0.4611, 0.9451], ["Mg", 0.7566, 0.8475, 0.6685], ["Mg", 0.9805, 0.6604, 0.9458], ["Mg", 0.2603, 0.905, 0.8334], ["Ba", 0.4942, 0.3873, 0.6747], ["Ba", 0.8509, 0.0298, 0.7253], ["Ba", 0.4941, 0.6452, 0.7365], ["Mg", 0.35, 0.4982, 0.6129], ["O", 0.2021, 0.1274, 0.7758], ["O", 0.2576, 0.2774, 0.8866], ["O", 0.3493, 0.8387, 0.9092], ["Ba", 0.903, 0.6311, 0.789], ["O", 0.0151, 0.0332, 0.9625], ["O", 0.4539, 0.4342, 0.9645], ["O", 0.3853, 0.7952, 0.6628], ["Ba", 0.8984, 0.9941, 0.8096], ["O", 0.3715, 0.6723, 0.5962], ["O", 0.3888, 0.6292, 0.8672], ["O", 0.9951, 0.5046, 0.9611], ["O", 0.9314, 0.457, 0.8175], ["Ba", 0.7093, 0.2834, 0.6184], ["Mg", 0.0633, 0.4008, 0.9417], ["Mg", 0.8719, 0.0792, 0.8885], ["O", 0.22, 0.5196, 0.9168], ["O", 0.1729, 0.8366, 0.5944], ["Mg", 0.2425, 0.2432, 0.7407], ["O", 0.1299, 0.2845, 0.8201], ["Mg", 0.5304, 0.8342, 0.6124], ["O", 0.5647, 0.0959, 0.7143], ["Mg", 0.2496, 0.7029, 0.7862], ["O", 0.9341, 0.321, 0.6439], ["O", 0.1559, 0.8186, 0.9613], ["Mg", 0.1914, 0.7444, 0.6731], ["O", 0.047, 0.7735, 0.7485], ["O", 0.6271, 0.3147, 0.8525], ["O", 0.2544, 0.9026, 0.699], ["Mg", 0.016, 0.354, 0.609], ["O", 0.403, 0.3852, 0.7634], ["O", 0.7921, 0.1469, 0.9617], ["Mg", 0.9727, 0.3018, 0.8311], ["Mg", 0.3871, 0.0697, 0.7196], ["Mg", 0.4292, 0.7667, 0.8393], ["O", 0.6926, 0.9541, 0.6872], ["Mg", 0.2726, 0.3091, 0.7958], ["O", 0.8926, 0.6522, 0.9101], ["Ba", 0.5949, 0.6426, 0.806], ["O", 0.478, 0.0132, 0.9624], ["O", 0.8519, 0.1841, 0.5938], ["Mg", 0.6562, 0.0261, 0.8438], ["Mg", 0.3703, 0.5363, 0.9446], ["O", 0.0708, 0.5857, 0.6952], ["O", 0.0661, 0.7794, 0.6474], ["Mg", 0.3299, 0.8323, 0.9474], ["O", 0.6675, 0.3467, 0.9673], ["Ba", 0.0305, 0.4337, 0.7353], ["Ba", 0.1252, 0.2703, 0.6716], ["Mg", 0.4595, 0.2466, 0.8296], ["Mg", 0.8517, 0.0182, 0.6074], ["O", 0.1803, 0.3534, 0.9624], ["Ba", 0.9709, 0.8168, 0.8695], ["O", 0.9834, 0.5026, 0.5958], ["O", 0.0885, 0.4343, 0.8609], ["Mg", 0.2732, 0.47, 0.8402], ["O", 0.8463, 0.745, 0.823], ["O", 0.6165, 0.7519, 0.6383], ["O", 0.6746, 0.8406, 0.7644], ["O", 0.2104, 0.1006, 0.6535], ["O", 0.5146, 0.5, 0.5959], ["O", 0.166, 0.8055, 0.8006], ["Ba", 0.812, 0.3757, 0.8902], ["Mg", 0.467, 0.669, 0.664], ["Mg", 0.8956, 0.0778, 0.9416], ["Mg", 0.8027, 0.1219, 0.6629], ["Mg", 0.0112, 0.6856, 0.6118], ["O", 0.7829, 0.1626, 0.8182], ["O", 0.2974, 0.6968, 0.7504]]}, "definitions": "The barrier for holes is the channel's valence edge less the insulator's, and that for electrons is the insulator's conduction edge less the channel's. By our own rule, the glass's valence edge passes over one filled level for every 20 anions, which in oxides usually puts it 0.2 to 0.7 eV under the highest, and with nitrogen can put it further. Its conduction edge passes over up to as many empty levels that are spread over fewer than ten atoms.", "run_times": ["r²SCAN and HSE06 on the channel's crystal (4 atoms): 11 s on 16 vCPUs (Intel Xeon).", "melt, quench and vibrations of the glass with PET-MAD, 6 runs (114 atoms): 1,290 to 1,494 s each on 4 vCPUs (Intel Xeon).", "r²SCAN relaxation of the glass in the DFT code, 6 runs (114 atoms): 246 to 1,101 s each on 16 vCPUs (Intel Xeon).", "levels of the glass in the DFT code, once with HSE06 and twice with dielectric-dependent PBE0, 6 runs (114 atoms): 448 to 761 s each on 16 vCPUs (Intel Xeon).", "melt and quench of the insulator on the channel with PET-MAD, 10 runs (297 atoms): 540 to 1,644 s each on 16 vCPUs (AMD EPYC, Intel Xeon).", "r²SCAN relaxation of the stack in the DFT code, 10 runs (387 atoms): 394 to 1,120 s each on 16 vCPUs (Intel Xeon)."]}